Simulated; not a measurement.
{"formula": "LaIrIn", "space_group": "Pnma", "property": "Bader charges", "method": {"name": "r²SCAN, with Bader's analysis of the density", "program": "our DFT code", "known_error": "In our tests on over 100 crystals, our DFT code's and VASP's mean charges of an element differed by 0.01 e in the median, and by about 0.3 e at most, in perchlorates, where our DFT code's match a calculation with all the electrons."}, "notes": ["A Bader charge is not an oxidation state: in a salt it's usually smaller, and in an alloy it also counts how the atoms share the space.", "Our own script averages the atoms' charges, and gives any maximum of the density on a bond between two like atoms of a non-metal or metalloid to those atoms.", "Electrons between the atoms, as in an electride, count as an atom's unless the density has a maximum there.", "The values leave out spin–orbit coupling."], "values": {"mean_charges_e": {"La": 1.44, "Ir": -1.64, "In": 0.2}, "mean_basin_volumes_Å3": {"La": 21.5, "Ir": 27.5, "In": 20.5}}, "structure": {"cell": {"a": 7.317, "b": 4.422, "c": 8.59}, "sites": [["La", "4c", 0.039, 0.25, 0.1779], ["Ir", "4c", 0.2549, 0.25, 0.8746], ["In", "4c", 0.1378, 0.25, 0.5614]], "relaxed_in": "r²SCAN", "starting_structure": "a calculated one from the Alexandria database"}, "ground_state": {"method": "r²SCAN", "program": "our DFT code", "energy_above_hull_meV_per_atom": 0, "magnetic_order": "none"}, "run_times": {"this_property": ["Our DFT code, r²SCAN single point with Bader charges (12 atoms, 320 k-points): 17 s on 16 vCPUs (AMD EPYC)."]}}